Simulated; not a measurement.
{"series": "Ru(EtCp)(dmpd)* + O* → Ru(CH3C(CH)CHC(CH2)CH3)(EtCp)* + OH* (dmpd is 2,4-dimethylpentadienyl, C7H11) (EtCp is ethylcyclopentadienyl, C7H9), on the clean faces of conductors", "what_changes": "the face", "about": "These values are gathered from the members' own records, and the series may have further members that aren't given here. A pair of members is compared in the methods that have both. The methods disagree on it if two put it in opposite orders, each by more than any stated margin, and it's otherwise too close to tell if one is within that margin. Signs are counted likewise. A percentage is null where the mean size is within the margin. Agreement between methods doesn't show that they're right.", "quantities": [{"quantity": "the reaction's energy, in eV", "methods_and_checks": ["Plane-wave PAW DFT. rev-vdW-DF2 made the structures and vibrations, from starts that learned potentials proposed, and r²SCAN+rVV10, optB88-vdW and RPBE are single points on those structures. optB88-vdW is close kin to rev-vdW-DF2, so their agreement shows little, and RPBE has no dispersion, so it binds large fragments too weakly. A star marks what is adsorbed. Each fragment is alone in its cell on a clean face, where a film that grows is crowded and rough. Energies are electronic, with no zero-point energy unless they say so. Against 9 binding energies of H, O and small molecules on Ru, Rh and Ir, derived from measurements, the mean absolute error was 0.33 eV (29% of the mean size) in rev-vdW-DF2, 0.49 (43%) in r²SCAN+rVV10, 0.33 (29%) in optB88-vdW and 0.29 (25%) in RPBE. In rev-vdW-DF2, all of them were too strong. RPBE's error is mostly that of NH₃ and two alkanes, which it binds too weakly or not at all. In rev-vdW-DF2, 7 differences between them of over 0.2 eV (0.61 on average) were 25% off, and 100% had the right sign. So rev-vdW-DF2 missed our pass mark (0.2 eV and 25%, with differences under 50% off and 85% right in sign). Trends between faces are barely tested. No measured case had a halogen, a precursor or a large ligand, or was on Mo or a compound. In all 26 whole reactions that were checked against tabulated enthalpies (of metal halides, carbonyls and RuO₄), all four methods put the way from the gaseous precursor to the film too far uphill, by a mean 1.6 to 1.9 eV a molecule (47% to 57% of the mean size). Their spread doesn't show this error, and how it's shared among the steps is unknown."], "members": [{"member": "Ru(0001)", "note": "Ru(EtCp)(dmpd)* is taken as it lands from the gas, with no full bond from its Ru to the slab. A form with one may be much lower, and may be the one in which it lands on another face. ", "rev-vdW-DF2": -2.22, "r²SCAN+rVV10": -2.3, "optB88-vdW": -2.06, "RPBE": -1.31}, {"member": "Ru(10-15)", "note": "Ru(CH3C(CH)CHC(CH2)CH3)(EtCp)* has a ring that lies on the slab, and holds its Ru by only one carbon, so it's well on the way to splitting.", "r²SCAN+rVV10": -1.13, "optB88-vdW": -0.94, "RPBE": -0.71}]}, {"quantity": "the barrier, as the rise from the reactants to the highest of them, the top and the products, in eV", "methods_and_checks": ["Plane-wave PAW DFT. rev-vdW-DF2 made the structures and vibrations, from starts that learned potentials proposed, and r²SCAN+rVV10, optB88-vdW and RPBE are single points on those structures. optB88-vdW is close kin to rev-vdW-DF2, so their agreement shows little, and RPBE has no dispersion, so it binds large fragments too weakly. A star marks what is adsorbed. Each fragment is alone in its cell on a clean face, where a film that grows is crowded and rough. Energies are electronic, with no zero-point energy unless they say so. Against 15 barriers of small molecules on Ru, Rh, Ir and NiAl, derived from measurements (three are those of functionals that match molecular beams, one of them RPBE), the mean absolute error was 0.41 eV (46% of the mean size) in rev-vdW-DF2, 0.50 (55%) in r²SCAN+rVV10, 0.35 (39%) in optB88-vdW and 0.16 (18%) in RPBE. On average rev-vdW-DF2 put the 7 from the gas 0.56 eV (77%) too low, the 5 splittings on the surface 0.29 eV (31%) too low and the 3 recombinations 0.28 eV (22%) too high. In rev-vdW-DF2, 29 differences between them of over 0.2 eV (0.87 on average) were 58% off, and 86% had the right sign. So rev-vdW-DF2 missed our pass mark (0.2 eV and 25%, with differences under 50% off and 85% right in sign). RPBE met it. Trends between faces are barely tested. No measured case had a halogen, a precursor or a large ligand, or was on Mo or a silicide. In all 26 whole reactions that were checked against tabulated enthalpies (of metal halides, carbonyls and RuO₄), all four methods put the way from the gaseous precursor to the film too far uphill, by a mean 1.6 to 1.9 eV a molecule (47% to 57% of the mean size). Their spread doesn't show this error, and how it's shared among the steps is unknown."], "members": [{"member": "Ru(0001)", "note": "Ru(EtCp)(dmpd)* is taken as it lands from the gas, with no full bond from its Ru to the slab. A form with one may be much lower, and may be the one in which it lands on another face. ", "rev-vdW-DF2": 1.08, "r²SCAN+rVV10": 1.16, "optB88-vdW": 1.1, "RPBE": 1.23}, {"member": "Ru(10-15)", "note": "Ru(CH3C(CH)CHC(CH2)CH3)(EtCp)* has a ring that lies on the slab, and holds its Ru by only one carbon, so it's well on the way to splitting. The minimum just before the top, with the reactants side by side, lies 0.31 eV below them apart, so the barrier from there is that much higher.", "r²SCAN+rVV10": 0.18, "optB88-vdW": 0.39, "RPBE": 0.82}]}]}